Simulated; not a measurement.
{"formula": "CuScZrSe4", "space_group": "Imma", "property": "band gap", "method": {"name": "HSE06, without phonons or spin–orbit coupling, but for the values that name the coupling", "program": "dft", "known_error": "In our tests on nine compounds of Cu with an early transition metal, HSE06 was usually too wide, by 0.3 eV on average, and in two such oxides of Ag it was within 0.25."}, "notes": ["The change that spin–orbit coupling makes to the gap is from HSE06 made self-consistent with it.", "The remaining notes are on the crystal's structure and ground state.", "r²SCAN puts Cu's and Ag's filled d levels too high, so such a compound's gap is typically 0.6 to 1.1 eV too narrow, and can close."], "structure": {"cell": {"a": 7.717, "b": 7.732, "c": 10.929}, "sites": [["Cu", "4e", 0, 0.25, 0.6205], ["Sc", "4a", 0, 0, 0], ["Zr", "4c", 0.25, 0.25, 0.25], ["Se", "8h", 0, 0.0046, 0.2488], ["Se", "8i", 0.2437, 0.25, 0.0044]], "relaxed_in": "r²SCAN", "starting_structure": "a calculated one from the Alexandria database"}, "values": {"band_gap_eV": 0.42, "gap_type": "direct", "valence_top_at": "Γ", "conduction_bottom_at": "Γ", "least_direct_gap_eV": 0.42, "band_gap_with_spin_orbit_eV": 0.31, "least_direct_gap_with_spin_orbit_eV": 0.31}, "ground_state": {"method": "r²SCAN", "program": "dft", "energy_above_hull_meV_per_atom": 0, "band_gap_eV": 0.0, "magnetic_order": "none"}, "run_times": {"this_property": ["HSE06 single point with band energies, 4 runs (14 atoms): from 24 s (16 k-points, bands at 5 k-points) to 52 s (48 k-points, bands at 4 k-points) on 16 vCPUs (AMD EPYC), summing to 2.4 min.", "HSE06 single point, 2 runs (14 atoms): 41 s (16 k-points) and 95 s (48 k-points) on 16 vCPUs (AMD EPYC).", "r²SCAN+SOC single point with band energies (14 atoms, 108 k-points, with a search for the band edges over many further k-points): 43 s on 16 vCPUs (AMD EPYC).", "HSE06+SOC single point with band energies, 3 runs (14 atoms, 48 k-points): from 5.7 min to 6.0 min (both of those: bands at 4 k-points) on 32 vCPUs (AMD EPYC), summing to 17 min.", "Together these used 11 vCPU-hours."]}}